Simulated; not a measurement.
{"step": "RuH2(PF3)4* + H* → RuH(PF3)4* + H2*", "covered_by": "H*, 16 in the cell, or 10.1 a nm²", "face": "Ru(0001)", "about": "Part of a network of reactions for the thermal atomic layer deposition of Ru on itself. The slab was cut from the crystal at rev-vdW-DF2's lattice (a = 2.711, c = 4.276 Å), and is 6.4 Å thick, with its lowest 50% of atoms held. In rev-vdW-DF2's tests of this slab with Cl, CO and an adatom, a finer k-mesh than the energies' moved an energy of adsorption by up to 0.01 eV (0.5%), a wider cell (where the site was the same) by 0.01 eV (0.6%), and more held layers by 0.07 eV (3.3%), where the percentages are of those energies' mean size.", "method": "Plane-wave PAW DFT in our DFT code. rev-vdW-DF2 made the structures and vibrations, from starts that learned potentials proposed, and r²SCAN+rVV10, optB88-vdW and RPBE are single points on those structures. optB88-vdW is close kin to rev-vdW-DF2, so their agreement shows little. RPBE has no dispersion, so it binds large fragments too weakly, to the slab and to each other. A star marks what is adsorbed. Energies are electronic, with no zero-point energy unless they say so. PET-MAD ran with D3 dispersion. The slab is Ru100, with its lowest 50 atoms held, in a cell of 1.59 nm² by 27.5 Å, with a dipole correction. Its k-mesh is 2×2 shifted for structures and 3×3 shifted for energies, which are extrapolated from a Gaussian smearing of 0.2 eV. Each energy had a search for lower electronic states. rev-vdW-DF2's also tested for a magnet, and the other methods have spin only where it found one. In a bond or a structure the slab's atoms are marked (s) and the layer's (l), and z is from the slab's highest atom under the layer alone. Atoms count as bonded within 1.22 times the sum of their covalent radii plus 0.1 Å, and hollows of different stacking aren't told apart. Wavenumbers are with the slab held still, so by the reduced mass the stretch of a bond to one of its atoms is too low, by up to about half where that atom is much the lighter. The layer is held still too, so the stretch of a heavy atom's bond to one of its light atoms can be several times too low. The layer's copies are spectators, and whatever the equation names is added to them. Every structure has that same count, which stay whole on the slab but are arranged anew, and its energy is taken against the layer alone, as its own search arranged it, which needn't be the lowest way. What is added can squeeze the spectators into the rest of a small cell, which can cost more than on a wide face at this coverage. Only a metal atom that is added, bare or in a complex, may bond to spectators, and not if one of its ligands is their like. Any other bond to one counts as another species, and so as another step. Whether such a layer would form, or last at a process's temperature, isn't tested here. Each reactant and product is at its lowest found, in a cell of its own with the whole layer. But RuH2(PF3)4* was sought by landing the free molecule, so a lower form may lie behind a barrier. A path may pass through such a form, and the values still count from the given one.", "the_layer_alone_in_rev-vdW-DF2": {"copies_by_their_bonds": {"H to 3 Ru": 16}}, "search": "The learned potential PET-MAD began 36 scans and 80 guesses with the bonds half made, and refined the lowest.", "known_errors": ["Against 15 barriers of small molecules on Ru, Rh, Ir and NiAl, derived from measurements (three are those of functionals that match molecular beams, one of them RPBE), the mean absolute error was 0.41 eV (46% of the mean size) in rev-vdW-DF2, 0.50 (55%) in r²SCAN+rVV10, 0.35 (39%) in optB88-vdW and 0.16 (18%) in RPBE. On average rev-vdW-DF2 put the 7 from the gas 0.56 eV (77%) too low, the 5 splittings on the surface 0.29 eV (31%) too low and the 3 recombinations 0.28 eV (22%) too high. In rev-vdW-DF2, 29 differences between them of over 0.2 eV (0.87 on average) were 58% off, and 86% had the right sign. So rev-vdW-DF2 missed our pass mark (0.2 eV and 25%, with differences under 50% off and 85% right in sign). RPBE met it. Trends between faces are barely tested. No measured case had a halogen, a precursor or a large ligand, or was on Mo or a silicide.", "In all 26 whole reactions that were checked against tabulated enthalpies (of metal halides, carbonyls and RuO₄), all four methods put the way from the gaseous precursor to the film too far uphill, by a mean 1.6 to 1.9 eV a molecule (47% to 57% of the mean size). Their spread doesn't show this error, and how it's shared among the steps is unknown.", "That check is of clean faces. Among spectators only two values were checked, water's binding among O on Ru and CO's barrier to burning among O on Rh (with 0.44 of a layer, against the measured 0.5), and the mean absolute error was 0.18 eV (20% of the mean size) in rev-vdW-DF2, 0.33 (37%) in r²SCAN+rVV10, 0.18 (21%) in optB88-vdW and 0.27 (30%) in RPBE. These are too few for a pass.", "A lower arrangement may exist. A fragment that is no step's reactant has seldom had such a start.", "Of 161 random states and tops on covered faces, a search twice as long from another seed found one lower by over 0.1 eV for 29 (18%), by 1.12 eV at most, and only a higher one for 25. It found one for 1 of the 2 that had none.", "In 14 random cases with no spin in the narrower cells, VASP's r²SCAN+rVV10 gave the saddles' heights over their two ends within 0.008 eV of this program's on average (1.0% of their mean size), and 0.04 eV at worst."], "outcome": "Its barrier is unknown, which doesn't show that the step is slow. The search with the potential found no path from these reactants to these products. That may mean that the layer leaves it no room or reacts with it, or only that the search failed.", "notes": ["RuH2(PF3)4* is bound differently on the clean face (H to 1 Ru), so the two faces' values are of unlike states."], "doubts": ["Some of these results are doubtful; see the notes after them."], "notes_on_the_results": {"doubts": ["In rev-vdW-DF2 4 of 7 starts of RuH2(PF3)4* didn't stay as they were. The lowest of those became RuH2(PF3)3* + PF3*, 2.56 eV below the given state, which may be short-lived.", "On PET-MAD 21 of 56 starts of RuH2(PF3)4* broke up, so it may split where it reaches the slab, as most of those starts put it in a ready hole in the layer. Its state is only the lowest that stayed whole.", "In rev-vdW-DF2 3 of 4 starts of RuH2(PF3)4* on the clean face didn't stay as they were. The lowest of those became RuH(PF3)3* + PF3* + H*, 3.21 eV below the given state, which may be short-lived.", "On PET-MAD 17 of 112 starts of RuH2(PF3)4* on the clean face broke up, so it may split as it lands. Its state is only the lowest that stayed whole."]}, "run_times": ["a search for a fragment's layers with the learned potential PET-MAD (138 atoms): 2,236 s on 16 vCPUs (AMD EPYC).", "anneals by molecular dynamics, and relaxations with a learned potential, and not DFT (116 atoms): 110 s on one shared H100.", "relaxations with a learned potential, and not DFT (116 atoms): 1 s on one shared H100.", "rev-vdW-DF2 relaxation of a slab in our DFT code, 4 runs (116 atoms): 65 to 98 s each on 16 vCPUs (AMD EPYC).", "rev-vdW-DF2 single point on a slab in our DFT code, with a search for lower electronic states (116 atoms): 776 s on 16 vCPUs (AMD EPYC).", "a search for a fragment's poses with the learned potential PET-MAD (119 atoms): 2,589 s on 16 vCPUs (AMD EPYC).", "a search for a step's saddles with the learned potential PET-MAD, 2 runs (120 to 136 atoms): 3,481 to 5,824 s each on 16 vCPUs (AMD EPYC).", "a search for a fragment's poses among spectators with the learned potential PET-MAD (135 atoms): 1,599 s on 16 vCPUs (Intel Xeon)."]}